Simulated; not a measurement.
{"material": "amorphous Si₅₈H₄₂ at 1.797 g/cm³", "family": "covalent amorphous films", "design": {"base": "Si", "second": "H", "second_percent": 42, "third": null, "third_percent": 0, "fourth": null, "fourth_percent": 0, "packing": 86}, "nominal_atomic_percent": {"H": 42.0, "Si": 58.0}, "method": "Learned potentials (NEPs) cooled 6 melts of about 143 atoms (starting temperature 2100 to 2400 K) at 5.2 to 310 K/ps, at the design's density. Of several coolings of each, the amorphous one of lowest energy was annealed by the learned potential PET-MAD. The amorphous ones were 6 from NEP89. r²SCAN+rVV10 then relaxed each glass's atoms at 0 K. Springs hindered gas molecules from forming while it was hot, and where there is Si they also hinder any O from bonding to C or H. The density is an input. So fast a quench leaves far more dangling bonds than a real film has, and the composition may really crystallise or unmix. VASP then calculated the cells in r²SCAN+rVV10 at one k-point, without spin. A cell counts as relaxed if no force is over 0.15 eV/Å. A learned potential proposes how the ions follow a strain or a field, and directions in which it slides are pinned. That can leave one cell's modulus a fifth too high. The moduli are Voigt's averages, an upper bound. Neighbours are counted within 0.4 Å of the sum of their covalent radii but not across four-membered rings, and their means are over the atoms other than hydrogen. The mean bond length averages each kind of bond's median, and leaves out bonds to hydrogen. The formation energy is from the elements' crystals and molecules, whose runs had their own cutoff and k-meshes, with no correction. The electrons' responses are plain r²SCAN's. The spectrum is of independent electrons on a finer mesh, with the empty bands raised by HSE06's shift. The index is at 633 nm, from ε∞ in a finite field, with that spectrum's dispersion. A defect's absorption can pull a cell's index below √ε∞.", "check_against_measurements": {"summary": "Against measurements on deposited films, at their measured densities, this method's mean error, and its root-mean-square error in a change, were: Young's modulus 15% high and 31% (9 cases, and 4 with no value); index 31% high and 76% (10 cases, and 7 with no value); dielectric constant κ 4% low and 23% (13 cases, and 1 with no value). Over amorphous materials of all sorts, they were 1% high and 2% for 50 bond lengths, and 1% high and 13% for 53 coordination numbers. The index did no better than predicting no change. No formation energy or thermal conductivity was compared.", "properties": {"Young's modulus": {"bar": "missed, with an error in a change of 31%, against a bar of 22% and 143% for predicting no change", "least_change_taken_as_resolved": "37%"}, "dielectric constant κ": {"bar": "missed, with an error in a change of 23%, against a bar of 15% and 40% for predicting no change", "least_change_taken_as_resolved": "27%"}, "mean bond length": {"bar": "missed, with an error in a change of 2.7% among films, against a bar of 2% and 22% for predicting no change", "least_change_taken_as_resolved": "4%"}, "mean coordination number": {"bar": "missed, with an error in a change of 13% (15% among films), against a bar of 10% and 69% for predicting no change", "least_change_taken_as_resolved": "17%"}}, "failed": {"refractive index": "an error in a change of 76%, against a bar of 3.5% and 18% for predicting no change"}}, "density_g_per_cm3": {"mean": 1.797, "standard_error": 0.0, "cells": 5}, "youngs_modulus_gpa": {"mean": 49.367, "standard_error": 1.925, "cells": 5}, "refractive_index": {"mean": 3.092, "standard_error": 0.046, "cells": 3}, "static_dielectric_constant": {"mean": 9.342, "standard_error": 0.426, "cells": 3}, "mean_coordination": {"mean": 3.986, "standard_error": 0.004, "cells": 5}, "mean_bond_length_angstrom": {"mean": 2.342, "standard_error": 0.003, "cells": 5}, "formation_energy_ev_per_atom": {"mean": 0.169, "standard_error": 0.005, "cells": 5}, "pressure_gpa": {"mean": 0.821, "standard_error": 0.21, "cells": 5}, "reuss_lower_bound_on_youngs_modulus_gpa": 46.266, "neighbours": {"H": {"Si": {"number": 1.007, "median_distance_angstrom": 1.49}}, "Si": {"H": {"number": 0.729, "median_distance_angstrom": 1.49}, "Si": {"number": 3.256, "median_distance_angstrom": 2.342}}}, "notes_on_the_results": {"remarks": ["At this density 1 of the 6 melts ended with a large hole, or with no network that runs through the cell in all three directions, and is left out.", "HSE06's highest filled and lowest empty levels at Γ, which may be a defect's, lie 1.02, 1.00, 1.09 eV apart in the cells. It puts the six levels on each side of the gap 0.44 eV further apart, on average, than r²SCAN does.", "The cells' own indices are 3.025, 3.070, 3.179.", "These cells' mean spectrum absorbs at the index's wavelength (α is about 40,000 cm⁻¹), so that figure is the real part."]}, "run_times": ["melt and quenches on learned NEPs in LAMMPS, and an anneal on PET-MAD-S 1.6, 6 runs (142 to 143 atoms): 4,147 to 7,491 s each on 4 vCPUs (AMD EPYC, Intel Xeon).", "r²SCAN+rVV10 relaxation in VASP, 5 runs (142 to 143 atoms): 282 to 576 s each on 16 vCPUs (AMD EPYC, Intel Xeon).", "r²SCAN response to a field in VASP, 3 runs (143 atoms): 646 to 776 s each on 16 vCPUs (Intel Xeon).", "r²SCAN+rVV10 force constants in VASP, 3 runs (143 atoms): 450 to 574 s each on 16 vCPUs (AMD EPYC, Intel Xeon).", "r²SCAN+rVV10 elastic constants in VASP, 5 runs (142 to 143 atoms): 632 to 1,344 s each on 16 vCPUs (AMD EPYC, Intel Xeon).", "HSE06 levels in VASP, 3 runs (143 atoms): 69 to 83 s each on 16 vCPUs (AMD EPYC, Intel Xeon).", "r²SCAN optical spectrum in VASP, 3 runs (143 atoms): 225 to 308 s each on 16 vCPUs (AMD EPYC, Intel Xeon)."]}